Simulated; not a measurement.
{"formula": "Ca3AuAl3", "space_group": "C2/m", "property": "orbital make-up of the electronic states", "method": {"name": "r²SCAN, with Löwdin's projections of the states", "program": "our DFT code", "known_error": "In our tests on 61 crystals, our DFT code and VASP agreed within 0.05 eV on a centre and 1 point on a share nine times in ten, but another choice of orbitals often changes a share by 10 to 60% of itself, and typically moves a centre by 0.1 eV, or by 0.3 for an early metal's d and 0.7 for a metal's p."}, "notes": ["Our DFT code projects the states on free atoms' orbitals, made orthogonal by Löwdin's method, and our own script averages over energy, so counts and shares are approximate.", "A shell's centre is the mean energy of the middle 80% of its filled states, over all its element's atoms, and its marks are the means around their 10% and 90% points. Its count includes its share of the bonds, so a formally empty shell has one too.", "Energies are from the Fermi level, and states are counted down to −12 eV, or −17 for Al 3p. A shell may have gaps between its marks, so its centre is a mean and needn't be a level. Weight in a distant band can pull a mark far out, and the centre too.", "Densities of states are of both spins, and are converged to about 5%, except beside narrow peaks and in dips. Those at the Fermi level are averaged over about 0.1 eV, so beside a steep edge they take in its tail.", "The rest of the states lies in shells that aren't named, such as most elements' outer s, or in no orbital, as between the atoms. Most metals' empty p shells aren't projected on, so their neighbours' counts and shares take in part of that weight.", "The empty d shell of Ca is projected on for the shares, and not for the counts.", "The d shell of Ca is wide enough to take in part of the neighbours' states, so its weight at the Fermi level can be too high.", "These states are calculated without spin–orbit coupling, which would split Au 5d."], "structure": {"cell": {"a": 11.115, "b": 4.547, "c": 15.009, "beta": 110.13}, "sites": [["Ca", "4i", 0.0249, 0, 0.3831], ["Ca", "4i", 0.1064, 0, 0.922], ["Ca", "4i", 0.2492, 0, 0.2322], ["Au", "4i", 0.2544, 0, 0.6062], ["Al", "4i", 0.3493, 0, 0.4621], ["Al", "4i", 0.3998, 0, 0.9217], ["Al", "4i", 0.4514, 0, 0.7625]], "relaxed_in": "r²SCAN", "starting_structure": "a calculated one from the Alexandria database"}, "values": {"filled_shells": {"Au 5d": {"electrons_per_atom": 9.7, "centre_eV": -5.22, "lower_mark_eV": -6.0, "upper_mark_eV": -4.3}, "Al 3p": {"electrons_per_atom": 2.9, "centre_eV": -1.82, "lower_mark_eV": -5.3, "upper_mark_eV": -0.3}}, "states_at_the_fermi_level_per_eV_per_atom": 0.64, "mean_states_per_eV_per_atom_in_ranges_from_the_fermi_level": {"−1.5 to 0 eV": 0.58, "−0.3 to 0 eV": 0.64, "0 to 0.3 eV": 0.58, "0 to 1.5 eV": 0.52}, "shares_at_the_fermi_level_percent": {"Al 3p": 53, "Ca 3d": 33, "Au 5d": 2, "the rest": 12}, "states_at_the_fermi_level_per_eV_per_atom_of_its_element": {"Ca 3d": 0.49, "Au 5d": 0.088, "Al 3p": 0.79}}, "ground_state": {"method": "r²SCAN", "program": "our DFT code", "energy_above_hull_meV_per_atom": 62, "magnetic_order": "none"}, "notes_on_the_results": {"notes": ["Within 1.5 eV of the Fermi level the density of states, per eV and atom and averaged over about 0.1 eV, is highest (0.78) at +1.15 eV. Within 1.5 eV of the Fermi level it is lowest (0.36) at +0.85 eV."]}, "run_times": {"this_property": ["Our DFT code, r²SCAN single point with density of states, 2 runs (14 atoms, 9×9×9 k-mesh, 16×16×16 k-mesh for the density of states): 2.7 to 4.1 min each on 16 vCPUs (AMD EPYC).", "Of these, the runs added for the analysis of the shells (methods run: r²SCAN) used 66 vCPU-minutes.", "Of these, the runs added for the analysis of the Fermi level (methods run: r²SCAN) used 44 vCPU-minutes.", "A calculation may also rest on runs that weren't added for it."]}}